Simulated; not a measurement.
{"formula": "Pb3EuI8", "space_group": "R-3m", "property": "orbital make-up of the electronic states", "method": {"name": "r²SCAN+rVV10, with Löwdin's projections of the states", "program": "our DFT code", "known_error": "In our tests on 61 crystals, our DFT code and VASP agreed within 0.05 eV on a centre and 1 point on a share nine times in ten, but another choice of orbitals often changes a share by 10 to 60% of itself, and typically moves a centre by 0.1 eV, or by 0.3 for an early metal's d and 0.7 for a metal's p."}, "notes": ["Our DFT code projects the states on free atoms' orbitals, made orthogonal by Löwdin's method, and our own script averages over energy, so counts and shares are approximate.", "A shell's centre is the mean energy of the middle 80% of its filled states, over all its element's atoms, and its marks are the means around their 10% and 90% points. Its count includes its share of the bonds, so a formally empty shell has one too.", "Energies are from the valence-band top, and states are counted down to −12 eV, or −17 for Pb 6s, Pb 6p, Eu 5d and I 5p. A shell may have gaps between its marks, so its centre is a mean and needn't be a level. Weight in a distant band can pull a mark far out, and the centre too.", "The shares of the highest filled and the lowest empty state are means over any states that are degenerate with them. Those within 0.3 eV can differ, since a flatter band nearby can outweigh that state.", "The rest of the states lies in shells that aren't named, such as most elements' outer s, or in no orbital, as between the atoms. Most metals' empty p shells aren't projected on, so their neighbours' counts and shares take in part of that weight.", "The d shell of Eu is wide enough to take in part of the neighbours' states, so its weight in the filled states can be too high.", "These states are calculated without spin–orbit coupling, which would split Eu 4f, I 5p and Pb 6p, and could mix or swap the make-up of the band edges.", "The remaining notes are on the crystal's structure and ground state.", "r²SCAN can make the volume of a compound of divalent Eu 5% too small.", "r²SCAN puts europium's filled 4f states too high, so the real gap may be much wider than r²SCAN's.", "With spin–orbit coupling a gap in r²SCAN+rVV10 is usually too narrow, so it needn't be nearer the real one than the gap without.", "r²SCAN+rVV10 can choose the wrong magnetic order, or give one to a crystal that really has none."], "caution": "The crystal's structure or ground state is in some doubt; see the notes after the results.", "values": {"filled_shells": {"Pb 6s": {"electrons_per_atom": 2.0, "centre_eV": -9.04, "lower_mark_eV": -10.6, "upper_mark_eV": -3.6}, "Pb 6p": {"electrons_per_atom": 1.6, "centre_eV": null, "lower_mark_eV": null, "upper_mark_eV": -3.6}, "Eu 5d": {"electrons_per_atom": 1.3, "centre_eV": null, "lower_mark_eV": null, "upper_mark_eV": -3.3}, "Eu 4f": {"electrons_per_atom": 7.0, "centre_eV": -0.13, "lower_mark_eV": -0.2, "upper_mark_eV": -0.1}, "I 5p": {"electrons_per_atom": 5.3, "centre_eV": -3.71, "lower_mark_eV": -4.9, "upper_mark_eV": -2.7}}, "shares_within_0.3_eV_of_the_valence_band_top_percent": {"Eu 4f": 99, "I 5p": 1}, "shares_within_0.3_eV_of_the_conduction_band_bottom_percent": {"Pb 6p": 78, "I 5p": 7, "the rest": 14}, "shares_of_the_highest_filled_state_percent": {"Eu 4f": 95, "I 5p": 5}, "shares_of_the_lowest_empty_state_percent": {"Pb 6p": 81, "I 5p": 2, "the rest": 16}, "other_spins_edge_below_the_valence_band_top_eV": 2.22, "other_spins_edge_above_the_conduction_band_bottom_eV": 0.0, "top_and_bottom_have_opposite_spins": false}, "structure": {"cell": {"a": 4.583, "c": 84.479}, "sites": [["Pb", "3a", 0, 0, 0], ["Pb", "6c", 0, 0, 0.0831], ["Eu", "3b", 0, 0, 0.5], ["I", "6c", 0, 0, 0.1885], ["I", "6c", 0, 0, 0.2724], ["I", "6c", 0, 0, 0.3555], ["I", "6c", 0, 0, 0.4385]], "relaxed_in": "r²SCAN+rVV10", "starting_structure": "a calculated one, made by putting other elements into a structure from the Materials Project or the Crystallography Open Database and relaxing it with the learned potential PET-OMat"}, "ground_state": {"method": "r²SCAN+rVV10", "program": "our DFT code", "energy_above_hull_meV_per_atom": 3, "magnetic_order": "ferromagnetic", "kind_of_order_is_decided_in_this_method": false}, "notes_on_the_results": {"notes": ["Part of Pb 6p lies far down, among the s bands, which pull its lower mark down to −13.2 eV, and can pull its centre too, which comes out at −5.29 eV, so neither is given as a value.", "Part of Eu 5d lies far down, among the s bands, which pull its lower mark down to −13.9 eV, and can pull its centre too, which comes out at −5.40 eV, so neither is given as a value.", "The remaining notes are on the crystal's structure and ground state.", "The magnetic order is undecided, since the lowest states are too close to rank with confidence."]}, "run_times": {"this_property": ["Our DFT code, r²SCAN+rVV10 single point with density of states (12 atoms, 8×8×8 k-mesh, 14×14×14 k-mesh for the density of states, spin-polarised): 11 min on 16 vCPUs (Intel Xeon)."]}}